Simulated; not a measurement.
{"formula": "ScSbSe", "space_group": "P4/nmm", "property": "Mössbauer parameters", "of": {"nucleus": "121Sb"}, "method": {"name": "r²SCAN", "program": "dft", "known_error": "In our tests its isomer shifts missed 16 measured ones by 0.5 mm/s on average, and its quadrupole couplings missed 83 measured ones of various elements, three of them Sb's, by 10% in the median."}, "notes": ["The parameters are for atoms at rest. Velocities are for the γ ray of 37.13 keV. The coupling is eQVzz, for the ground level's tabulated quadrupole moment Q of −543 mb (Stone, IAEA, INDC(NDS)-0833, 2021).", "The isomer shift is against InSb, from the density at the nucleus by a straight line that is fitted to the measured shifts of 16 sites. In our tests that line put InSb itself at +0.47 mm/s, and not at zero. How well it ranks similar crystals hasn't been tested.", "Spin–orbit coupling is left out, which can move the gradients at and beside Sb. In our tests it moved some heavy elements' by next to nothing, and Bi's in Bi₂Se₃ by over half."], "values": {"sites": {"Sb": {"isomer_shift_mm_per_s": -1.4, "quadrupole_coupling_mm_per_s": 12.58, "Vzz_1e21_V_per_m2": -28.7, "asymmetry": 0, "Vzz_axis": "along c (towards a neighbouring Sc)"}}}, "structure": {"origin_choice": 2, "cell": {"a": 3.855, "c": 9.831}, "sites": [["Sc", "2c", 0.25, 0.25, 0.1325], ["Sb", "2c", 0.25, 0.25, 0.4415], ["Se", "2c", 0.25, 0.25, 0.8557]], "relaxed_in": "r²SCAN", "starting_structure": "a calculated one from the Alexandria database"}, "ground_state": {"method": "r²SCAN", "program": "dft", "energy_above_hull_meV_per_atom": 103, "magnetic_order": "none"}, "notes_on_the_results": {"notes": ["By Löwdin's projections, Sb's valence shell holds 1.73 s and 3.34 p electrons, of which the p orbital along the axis of Vzz holds 1.34 electrons, and the two across it 1.00 each on average. These counts move charge from anions to cations, so they compare only between sites with like neighbours, and to about 0.03 electron. In our tests such counts followed large changes of a gradient, but not always those of about 10%. In a few test crystals an s electron was worth about −19 mm/s of shift, and a p electron +1."]}, "run_times": {"this_property": ["r²SCAN single point with electric field gradients (6 atoms, 2,700 k-points): 10 s on 16 vCPUs (AMD EPYC).", "r²SCAN single point with electric field gradients (6 atoms, 1,296 k-points): 19 s on 4 vCPUs (AMD EPYC).", "r²SCAN single point (6 atoms, 588 k-points): 16 s on 4 vCPUs (AMD EPYC).", "Together these used 5.0 vCPU-minutes."]}}